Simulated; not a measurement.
{"film": "amorphous In–Ga–Zn oxide (In:Ga:Zn = 1:3:2)", "defect": "an oxygen vacancy", "series": "Oxygen vacancies in amorphous In–Ga–Zn oxide (In:Ga:Zn = 1:3:2), from site to site", "method": "Plane-wave PAW DFT in our DFT code, at the one k-point (¼, ¼, ¼) and at the film's own fixed lattice. r²SCAN found the structures, with the middle of a smooth cutoff at 330 eV in the searches and then at 540 eV. HSE06, DD-PBE0 and HISS are single points at those structures, at 510 eV. DD-PBE0 has 1/ε∞ = 0.294 of exact exchange, by the film's calculated ε∞, and HISS is a double range-separated hybrid. An even number of electrons was relaxed without spin, and then tested for a lower magnetic state in r²SCAN, but in the hybrids only at saddles with a narrow gap. \"HSE06, relaxed\" is no single point, but has each structure converged again in HSE06. At each charge DFT relaxed starting structures about the site, and for a full shell that stayed there a learned potential proposed more. The lowest form at the site was taken, which needn't be the lowest in the cell. Where hops were searched, it then settled, step by step, into any lower minimum that it reaches with its electrons kept, either over less than 0.2 eV or, if that minimum is no hop away, by a way no higher than its lowest hop. Values are for the settled form unless they say otherwise. A vacancy lies at that O site of the perfect film which is left over when all O are matched to those by the least movement, so it can move while trapped electrons stay on some of the same metals. An ionised one often settles at another site, and its main level then includes that move. Annealing, which wasn't done, would let an ionised one find lower sites and the glass close up further about it, and so raise its levels. A formation energy has the Fermi level at the conduction edge, counts O from ½O₂ and H from ½H₂ at rest, and has Kumagai and Oba's correction for a charge's images. A level (q/q′) is the Fermi level at which those charges tie. Levels are counted from the same method's conduction edge in the perfect cell, with its atoms at rest, so a negative one is in the gap and a positive one in the band. That edge is at Γ, from a 2×2×2 mesh. Electrons that spread over more than a quarter of the atoms are the band's, and give no value. Atoms' shares and charges, lengths and harmonic wavenumbers are r²SCAN's. A free energy adds the ideal gas and three modes for each atom that comes or goes, and no other change in the film's vibrations or edges. To see whether the glass itself had relaxed, each full shell's form was undone, with any missing O put back in the best of up to 25 holes. A form one hop away wasn't, and may include such a gain. It's the end of one of the lowest few hops, and others may end lower. In, Ga and Zn count as bonded to O within 2.65, 2.35 and 2.5 Å, and to H within 2.45, 2.2 and 2.25. A bond to O is broken or made if it passes that by 0.15 Å on both sides. Coordinates are in Å from the O, the vacant site, the H or the middle of two H.", "film's_making": "The film is modelled by 8 cubic, periodic and stoichiometric cells of 168 atoms, with no surface and no hydrogen of their own. A learned potential cooled each from a melt, at 10 K/ps from 1,900 to 700 K, at no pressure. r²SCAN relaxed the cells to zero pressure, though a cube keeps a shear stress of about 1 GPa, and aged them: it put a vacancy (neutral, and +2) or a proton at each O, or a hydride beside each metal atom, relaxed, undid that and relaxed again, and kept any form that was over 0.04 eV lower with no O–O or metal–metal bond. A wider search can still find lower ones. A sputtered or ALD film isn't made so, and its structure may differ.", "known_errors": "At 34 sites r²SCAN's search was repeated with twice the effort and another seed. Of their 60 forms, 49 kept their energy within 0.05 eV. Seven came out lower, by up to 0.4 eV (about 30% of r²SCAN's gap), and four higher, by up to 0.75. Forms in five compositions were relaxed again in cells eight times as large, in r²SCAN at the lower cutoff and with no new search. Some bare vacancies then gave their electrons to the band, and fell by 0.4 to 1.5 eV (30% of r²SCAN's gap or more), so the small cell can hold forms that a film wouldn't. They were all three neutral ones whose filled level lay within 0.3 eV of the conduction edge, three of 13 from there to 0.7, and seven of nine at +1 within 0.6, but none of 13 deeper forms. With electrons kept at the defect, 39 levels moved by 0.05 eV (root mean square; 4% of that gap), and 81 formation energies by 0.06, but 20 others, in which more than five atoms move over 0.5 Å, by 0.18 (15%). At the same structures, 16 r²SCAN levels differed in VASP by 0.04 eV, and 40 formation energies by 0.07 (root mean squares; 3 and 5% of the gap). From each method's conduction edge, 29 levels lay on average 0.57 eV higher in r²SCAN than in the RPA with G₀W₀'s edge, and 0.40 higher in HSE06 (19 and 14% of G₀W₀'s gap). DD-PBE0's and HISS's differed from the RPA's by 2 and 5% of it (root mean squares), though their gaps are 17% wider. Where the ionised vacancy barely stays at its site, how far it settles depends on the search. ", "lab_check": "We found no measured thermodynamic level or formation energy of this defect in an amorphous film, so those and their trends with composition are unchecked. In crystalline ZnO, each method makes the vacancy deep, with no stable +1 charge, as is observed. Its filled level's depth there was 32% (1.0 eV) less than its absorption peak's energy in HSE06, which misses our bar of 0.8 eV, and 9 to 11% less in DD-PBE0 and HISS. With no bar set, 53 neutral vacancies' filled levels in amorphous InGaZnO₄ were compared with the mean optical depths of states in two sorts of transistor, which were put down to vacancies only by comparison with DFT. On average HSE06's were 17 and 31% too shallow, DD-PBE0's 36 and 13% too deep, and HISS's within 15%. HSE06's gap of amorphous InGaZnO₄ is 21% under measured ones, and DD-PBE0's and HISS's are 8 to 9% over.", "cell": {"atoms": "In12 Ga36 Zn24 O96", "side_Å": 12.89, "film's_density_g/cm³": 5.48}, "site": "cell 5, site 123 (InGa2), an O that was chosen at random, apart from its cell's others", "that_O_in_the_perfect_film": {"its_metals_(and_how_many_O_each_has)": "Ga at 1.86 Å (4 O), Ga at 1.89 Å (5 O), In at 2.19 Å (5 O)", "Bader_charge_e": -1.33, "electron's_potential_energy_over_the_mean_at_O_eV": -0.1, "atoms_within_3.5_Å_xyz": "O 0.00 0.00 0.00; Ga -0.86 1.47 -0.76; Ga -0.02 -1.82 -0.50; In -1.33 -0.09 1.73; O -1.76 1.81 0.80; O -1.00 -2.19 1.15; Ga 2.57 -0.63 0.57; O 1.61 -2.22 0.64; O 1.19 -1.71 -1.94; O -1.96 0.78 -2.09; O 2.23 0.63 1.88; O -1.57 -2.12 -1.54; O 0.19 2.75 -1.47; Ga -2.81 -0.76 -1.51; Zn 2.00 -0.13 -2.67; O 3.20 0.23 -0.95; O -0.14 0.31 3.39"}, "cell's_gap_eV": {"r²SCAN": 1.63, "HSE06": 2.81, "DD-PBE0": 3.96, "HISS": 3.77, "HSE06, relaxed": 2.85}, "calculated_static_permittivity_in_the_correction": 11.3, "charges": [{"charge": "+2", "starting_structures": "28, of which 3 went to another place or bonding", "film's_change": {"furthest_move": "Ga by 1.35 Å", "move_over_0.5_Å": "1 Ga and 1 O", "bonds_broken": "1 Ga–O", "bonds_made": "2 Ga–O and 1 Zn–O"}, "atoms_within_3.5_Å_xyz": "Ga 0.08 -2.18 -0.60; In -1.58 -0.09 1.62; O -0.96 -2.09 1.01; O -1.81 1.72 0.61; O 1.63 -2.14 0.60; O 1.16 -1.54 -1.97; Ga 2.68 -0.61 0.56; O 2.15 0.65 1.80; O -1.50 -2.08 -1.58; O -2.00 0.91 -2.12; Ga -2.73 -0.67 -1.51; Ga -1.59 2.54 -1.11; O 0.17 2.81 -1.55; O -0.23 0.25 3.22; O 3.26 0.26 -0.95; Zn 2.07 0.01 -2.72", "formation_energy_eV": {"r²SCAN": 4.59, "HSE06": 4.95, "DD-PBE0": 6.0, "HISS": 6.17, "HSE06, relaxed": 5.01}, "of_which_the_images'_correction_in_r²SCAN_eV": 0.45, "a_lower_form_one_hop_away": {"hop": "the vacancy moves", "barrier_in_r²SCAN_eV": 0.73, "formation_energy_eV": {"r²SCAN": 3.61, "HSE06": 3.84, "DD-PBE0": 4.78, "HISS": 4.69, "HSE06, relaxed": 3.89}}}, {"charge": "+1", "starting_structures": "5", "trapped_electrons": {"of_the_highest_filled_level": "In with 4 O has 27% (and gains 0.42 e), Ga with 4 O has 8% (and gains 0.12 e)", "closest_of_those_metals": "In–Ga at 3.19 Å, against 3.12 in the perfect film"}, "film's_change": {"furthest_move": "Ga by 1.41 Å", "move_over_0.5_Å": "1 Ga and 1 O", "bonds_broken": "1 Ga–O", "bonds_made": "2 Ga–O"}, "trapped_electrons'_Kohn–Sham_level_eV": {"r²SCAN": -0.49, "HSE06": -0.97, "DD-PBE0": -1.91, "HISS": -1.37, "HSE06, relaxed": -1.16}, "formation_energy_eV": {"r²SCAN": 4.56, "HSE06": 4.67, "DD-PBE0": 5.24, "HISS": 5.52, "HSE06, relaxed": 4.69}, "of_which_the_images'_correction_in_r²SCAN_eV": 0.11}, {"charge": "0", "starting_structures": "31", "trapped_electrons": {"of_the_highest_filled_level": "In with 3 O has 25% (and gains 0.79 e), Ga with 4 O has 14% (and gains 0.36 e)", "closest_of_those_metals": "In–Ga at 2.74 Å, against 3.12 in the perfect film"}, "film's_change": {"furthest_move": "Ga by 1.47 Å", "move_over_0.5_Å": "1 Ga and 2 O", "bonds_broken": "1 In–O and 1 Ga–O", "bonds_made": "2 Ga–O"}, "atoms_within_3.5_Å_xyz": "Ga -0.09 -1.71 -0.40; In -1.09 0.08 1.41; O 1.14 -1.59 -1.86; O -2.00 1.82 0.50; O 1.68 -2.12 0.66; Ga 2.70 -0.62 0.61; O -1.55 -1.85 -1.60; O 2.21 0.65 1.86; O -0.78 -2.74 0.98; O 0.13 2.80 -1.53; Ga -2.81 -0.52 -1.57; O -2.16 1.07 -2.26; Zn 1.99 -0.07 -2.65; O -0.12 0.47 3.29; Ga -1.66 2.65 -1.15; O 3.22 0.26 -0.92", "trapped_electrons'_Kohn–Sham_level_eV": {"r²SCAN": -0.82, "HSE06": -1.46, "DD-PBE0": -2.44, "HISS": -1.96, "HSE06, relaxed": -1.57}, "formation_energy_eV": {"r²SCAN": 4.28, "HSE06": 4.03, "DD-PBE0": 4.09, "HISS": 4.4, "HSE06, relaxed": 4.02}, "a_lower_form_one_hop_away": {"hop": "the vacancy moves", "barrier_in_r²SCAN_eV": 1.1, "formation_energy_eV": {"r²SCAN": 3.82, "HSE06": 3.61, "DD-PBE0": 3.68, "HISS": 3.99, "HSE06, relaxed": 3.6}}}], "level_(+2/0)_from_the_conduction_edge_eV": {"r²SCAN": -0.16, "HSE06": -0.46, "DD-PBE0": -0.96, "HISS": -0.88, "HSE06, relaxed": -0.49}, "that_level_with_the_lower_forms_one_hop_away_eV": {"r²SCAN": 0.1, "HSE06": -0.11, "DD-PBE0": -0.55, "HISS": -0.35, "HSE06, relaxed": -0.14}, "stable_charge_at_the_conduction_edge,_before_any_hop": {"r²SCAN": "0", "HSE06": "0", "DD-PBE0": "0", "HISS": "0", "HSE06, relaxed": "0"}, "those_methods_agree_on_it": true, "levels_with_every_charge_at_the_chosen_site_eV": {"(+2/+1)": {"r²SCAN": -0.03, "HSE06": -0.28, "DD-PBE0": -0.76, "HISS": -0.65, "HSE06, relaxed": -0.33}, "(+1/0)": {"r²SCAN": -0.28, "HSE06": -0.65, "DD-PBE0": -1.15, "HISS": -1.12, "HSE06, relaxed": -0.66}}, "correlation_energy_U_there,_the_second_electron's_level_less_the_first's_eV": {"r²SCAN": -0.25, "HSE06": -0.36, "DD-PBE0": -0.39, "HISS": -0.47, "HSE06, relaxed": -0.34}, "repeats": [{"method": "Exact exchange with RPA correlation in our DFT code, on r²SCAN's orbitals, with a screening cutoff of 200 eV and at the same k-point and structures. The program warns of so coarse a mesh, but in one InGaZnO₄ cell a 2×2×2 one moved a level and two barriers by under 0.01 eV (about 1% of a barrier). The gap and the edge are G₀W₀'s, on r²SCAN, with a 2×2×2 mesh and a screening cutoff of 100 eV, and the images' correction is r²SCAN's.", "cell's_gap_eV": 3.42, "level_(+2/0)_from_the_conduction_edge_eV": -0.84}], "notes": ["At charge +1, in r²SCAN, the highest filled level lies over the conduction edge or within 0.6 eV of it, so in a larger cell the band may take its electrons.", "In r²SCAN, the other charge is the stable one after that hop."], "note_on_the_runs": "A run of rough relaxations has up to four, with the time of all and the steps of the longest.", "run_times": ["rough r²SCAN relaxations of a search, in our DFT code, 34 runs (167 to 168 atoms): 69 to 782 s each on 8 vCPUs (AMD EPYC, Intel Xeon).", "relaxations with a learned potential, and not DFT, 2 runs (167 atoms): 6 to 7 s each on one shared H100.", "r²SCAN relaxation and single point, in our DFT code, 4 runs (167 to 168 atoms): 201 to 417 s each on 8 vCPUs (AMD EPYC).", "single points in HSE06, DD-PBE0, HISS, with the search for lower states, in our DFT code, 4 runs (167 to 168 atoms): 43 to 112 s each on one H200.", "HSE06 relaxation and single point, in our DFT code, 3 runs (167 to 168 atoms): 25 to 26 s each on one H200.", "rough r²SCAN relaxations of a search, in our DFT code, 2 runs (167 atoms): 256 to 567 s each on 4 vCPUs (Intel Xeon).", "HSE06 relaxation and single point, in our DFT code (167 atoms): 65 s on one H100.", "the molecule O₂ in each method, in our DFT code (2 atoms): 68 s on one H200.", "r²SCAN force constants by finite differences, in our DFT code (168 atoms): 272 s on 8 vCPUs (Intel Xeon).", "single point with r²SCAN, then GW, in our DFT code (168 atoms): 36 s on one H200.", "single point with r²SCAN, then the RPA, in our DFT code, 2 runs (167 atoms): 88 to 89 s each on one H200.", "single points in r²SCAN, HSE06, DD-PBE0, HISS, with the search for lower states, in our DFT code (168 atoms): 118 s on one H200.", "single points in HSE06, with the search for lower states, in our DFT code (168 atoms): 45 s on one H100."]}